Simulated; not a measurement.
{"formula": "Ca3LaBi3", "space_group": "P2_13", "property": "relaxed structure and formation energy", "method": {"name": "r²SCAN+rVV10", "program": "dft"}, "notes": ["A learned potential took the relaxation's first steps, and DFT finished it. No distortion of lower symmetry was looked for, except any that an order of spins or orbitals brings, so the crystal may be unstable against one.", "The values with spin–orbit coupling rest on a further run, with no atom moved. All the others leave it out. In our tests on four compounds of Pb, formation energies lay 0.12 eV per atom below measured enthalpies on average without the coupling, and 0.03 below with it.", "The hull is built from a list of measured and predicted phases of these elements, in the same method. Most of those were relaxed by a learned potential and then loosely by DFT, which in a few left the potential's cell as it was.", "Without spin–orbit coupling, which lowers free atoms of Tl, Pb, Bi and Po, the cohesive energy is too high.", "A label such as Ca1 counts that element's sites, in the structure's order.", "The formation energy is relative to fcc Ca, double hcp La and rhombohedral Bi.", "Our list of phases has no other structure of this formula, so none was compared.", "Its band edges weren't searched for again with spin–orbit coupling, so its gap with that may be too wide. Its two gaps alone don't show whether spin–orbit coupling has inverted the bands.", "Without spin–orbit coupling, the gap in r²SCAN+rVV10 of a compound of Pb, Bi or Po can be far wider than the real one, as it is in PbTe and Bi₂Te₃.", "With spin–orbit coupling a gap in r²SCAN+rVV10 is usually too narrow, unless the bands are inverted, so it needn't be nearer the real one than the gap without."], "structure": {"cell": {"a": 9.691}, "sites": [["Ca", "4a", 0.0712, 0.0712, 0.0712], ["Ca", "4a", 0.5744, 0.5744, 0.5744], ["Ca", "4a", 0.8209, 0.8209, 0.8209], ["La", "4a", 0.3189, 0.3189, 0.3189], ["Bi", "12b", 0.0025, 0.7496, 0.123]], "relaxed_in": "r²SCAN+rVV10", "before_relaxation": {"source": "a guess, made by putting other elements into another crystal's structure, and relaxing or resizing it with learned potentials", "space_group": "P2_13", "cell": {"a": 9.732}, "sites": [["Ca", "4a", 0.0709, 0.0709, 0.0709], ["Ca", "4a", 0.5749, 0.5749, 0.5749], ["Ca", "4a", 0.8209, 0.8209, 0.8209], ["La", "4a", 0.318, 0.318, 0.318], ["Bi", "12b", 0.0019, 0.7495, 0.1214]]}}, "values": {"formation_energy_eV_per_atom": -1.148, "energy_above_hull_meV_per_atom": 0, "cohesive_energy_eV_per_atom": 3.79, "band_gap_eV": 0.93, "gap_is_direct": false, "least_direct_gap_eV": 0.95, "density_g_per_cm3": 6.47, "volume_Å3_per_atom": 32.51, "magnetic_order": "none", "formation_energy_with_spin_orbit_eV_per_atom": -1.125, "band_gap_with_spin_orbit_eV": 0.46, "least_direct_gap_with_spin_orbit_eV": 0.46, "dimensions_of_bonding": 3, "is_polar": false, "nearest_neighbours_Å": {"Ca–Bi": 3.21, "La–Bi": 3.24}, "neighbours": {"Ca1": "6 Bi (3 at 3.23 and 3 at 3.50 Å) and 3 Ca at 3.71 Å", "Ca2": "6 Bi (3 at 3.26 and 3 at 3.46 Å) and 3 Ca at 3.71 Å", "Ca3": "6 Bi (3 at 3.21 and 3 at 3.48 Å) and 3 La at 3.74 Å", "La": "6 Bi (3 at 3.24 and 3 at 3.48 Å) and 3 Ca at 3.74 Å", "Bi": "6 Ca at 3.21 to 3.50 Å and 2 La at 3.24 and 3.48 Å"}, "lowest_mixture_of_other_formulas": [{"formula": "Ca3Bi2", "space_group": "Pnma", "share_of_atoms": 0.714, "formation_energy_eV_per_atom": -1.056, "structure_is_from": "our own calculations"}, {"formula": "LaBi", "space_group": "Fm-3m", "share_of_atoms": 0.286, "formation_energy_eV_per_atom": -1.305, "structure_is_from": "the Materials Project"}], "energy_above_that_mixture_meV_per_atom": -21}, "notes_on_the_results": {"notes": ["The relaxed crystal is itself among the listed phases, one built by analogy with a form of Ca₃LaP₃.", "No moments survive from a start with parallel spins.", "The band gap is indirect, from Γ to a point near k = (0.33, 0, 0). At their nearest, the two edges' k-points lie 0.22 Å⁻¹ apart. The least direct gap lies at Γ. Here k is in the reciprocal axes of the conventional cell."], "on_the_method": {"known_error": "On compounds with a large volume per atom in our tests, it missed measured formation enthalpies by 0.06 eV per atom and volumes by 1.7% on average. Its competing phases and elements may have used any of our builds. Put on one zero, their energies agreed within 0.13 meV per atom in nine of ten, but about one magnetic run in fifty ended in another state."}}, "run_times": {"relaxation_and_ground_state": ["The learned potential PET-MAD, first guess at the structure, which DFT may not use (28 atoms): 10 s on 4 vCPUs (AMD EPYC).", "r²SCAN+rVV10 single point, 3 runs (28 atoms): from 15 s (54 k-points) to 19 s (4×4×4 k-mesh) on 16 vCPUs (AMD EPYC), summing to 52 s.", "r²SCAN+rVV10 single point (28 atoms, 3×3×3 k-mesh): 28 s on 4 vCPUs (AMD EPYC).", "r²SCAN+rVV10 relaxation (28 atoms, 3×3×3 k-mesh, 5 steps): 20 s on 16 vCPUs (AMD EPYC).", "r²SCAN+rVV10 single point with band energies, 2 runs (28 atoms, 32 k-points): 25 s (bands at 9 k-points) and 29 s (bands at 16 k-points) on 16 vCPUs (AMD EPYC).", "r²SCAN+rVV10+SOC single point with band energies (28 atoms, 3×3×3 k-mesh, bands at 6 k-points): 57 s on 16 vCPUs (AMD EPYC).", "Together these used 51 vCPU-minutes."]}}